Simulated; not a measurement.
{"formula": "KCrSe2", "space_group": "R-3m", "property": "phonon spectrum", "method": {"name": "harmonic phonons by finite displacements in r²SCAN", "program": "The DFT code for the forces and phonopy 4.13 for the interpolation, with our own scripts for the force constants and sums", "known_error": "In our tests of r²SCAN on magnetic insulators, mostly with a U, the highest optical frequency at Γ, without any longitudinal shift, was typically 1% from the measured one and at worst 35% (17 crystals), and the entropy, which lacks the spins' part, up to 22% too low (4)."}, "notes": ["The force constants are from frozen waves at 8 distinct wavevectors, on a superlattice that is at least 15 Å across.", "The LO–TO splitting is from Born charges and ε∞ found by perturbation theory with PBEsol+U, on the crystal as relaxed in PBEsol+U, with a U of 2.8 eV on Cr, so the longitudinal modes and the highest frequency are less sure than the rest.", "The optical frequencies at Γ are without the shift of the longitudinal modes.", "The sums over the modes are given whether or not the crystal survives to each temperature, and leave out anharmonicity, thermal expansion and the spins' part.", "An instability between the calculated wavevectors could be missed, as could a weak one to a uniform strain.", "The Debye temperature is that of a Debye spectrum with the same mean frequency, and can lie far from the usual one, which rests on the sound waves.", "The dispersion's lines are in the reciprocal axes of the conventional cell, and run from Γ up to the wave that doubles the primitive cell. A point with * is interpolated, which is least sure for the lowest branches, and can make a real mode imaginary. At ζ = 0 the longitudinal modes have their shift for that direction.", "Wavevectors q are in the reciprocal axes of the conventional cell.", "The remaining notes are on the crystal's structure and ground state.", "r²SCAN can choose the wrong magnetic order, or give one to a crystal that really has none."], "caution": "The crystal's structure or ground state is in some doubt; see the notes after the results.", "values": {"has_imaginary_modes": false, "highest_frequency_cm-1": 274, "optical_frequencies_at_gamma_cm-1": [107, 107, 147, 147, 157, 185, 232, 232, 269], "highest_longitudinal_frequency_at_gamma_cm-1": 272, "frequencies_at_zone_boundary_cm-1": {"q = (0, 0, 3/2)": [44, 44, 75, 89, 89, 139, 154, 154, 214, 232, 232, 274], "q = (0, 1/2, 1)": [86, 87, 129, 133, 140, 143, 152, 175, 177, 219, 220, 265], "q = (1/2, 0, 1/2)": [93, 116, 116, 117, 122, 152, 158, 169, 187, 218, 219, 264]}, "dispersion_cm-1": {"(ζ, 0, 0)": {"ζ = 0": [0, 0, 0, 107, 110, 147, 147, 157, 185, 232, 253, 269], "ζ = 3/8*": [91, 97, 108, 115, 129, 150, 154, 173, 184, 219, 223, 266], "ζ = 3/4": [57, 62, 94, 116, 138, 149, 149, 168, 178, 223, 238, 259], "ζ = 9/8*": [49, 56, 70, 91, 109, 138, 154, 159, 196, 228, 247, 265], "ζ = 3/2": [86, 87, 129, 133, 140, 143, 152, 175, 177, 219, 220, 265]}, "(ζ, ζ, 0)": {"ζ = 0": [0, 0, 0, 107, 110, 147, 147, 157, 185, 232, 253, 269], "ζ = 1/6*": [60, 92, 109, 119, 122, 132, 156, 176, 179, 222, 241, 257], "ζ = 1/4": [83, 104, 120, 136, 140, 154, 162, 165, 173, 219, 232, 246], "ζ = 1/3*": [105, 108, 117, 129, 153, 156, 160, 167, 175, 215, 237, 237], "ζ = 1/2": [86, 87, 129, 133, 140, 143, 152, 175, 177, 219, 220, 265]}, "(0, 0, ζ)": {"ζ = 0": [0, 0, 0, 107, 107, 147, 147, 185, 188, 232, 232, 272], "ζ = 3/8*": [15, 15, 25, 105, 105, 148, 148, 173, 198, 232, 232, 272], "ζ = 3/4*": [28, 28, 48, 99, 99, 151, 151, 158, 206, 232, 232, 273], "ζ = 9/8*": [39, 39, 67, 92, 92, 145, 153, 153, 212, 232, 232, 274], "ζ = 3/2": [44, 44, 75, 89, 89, 139, 154, 154, 214, 232, 232, 274]}}, "density_of_states": {"bin_width_cm-1": 20, "percent_of_modes": [0, 1, 2, 4, 9, 13, 12, 15, 15, 3, 4, 11, 7, 4]}, "mean_frequency_cm-1": 157, "mean_frequency_by_element_cm-1": {"K": 126, "Cr": 211, "Se": 145}, "debye_temperature_of_the_mean_frequency_K": 301, "widest_gap_cm-1": 0, "zero_point_energy_meV_per_atom": 29.2, "vibrational_free_energy_meV_per_atom": {"50 K": 29, "100 K": 25, "200 K": 5, "298 K": -25, "600 K": -162, "1000 K": -403}, "vibrational_entropy_J_per_K_mol_atoms": {"50 K": 3.2, "100 K": 11.5, "200 K": 25.2, "298 K": 34.4, "600 K": 51.4, "1000 K": 64.0}, "isochoric_heat_capacity_J_per_K_mol_atoms": {"50 K": 7.3, "100 K": 16.5, "200 K": 22.2, "298 K": 23.7, "600 K": 24.6, "1000 K": 24.8}, "isochoric_specific_heat_at_298_K_J_per_g_K": 0.38, "mean_on_site_force_constant_N_per_m": {"K": 39, "Cr": 147, "Se": 108}, "rms_displacement_along_one_axis_at_298_K_Å": {"K": 0.124, "Cr": 0.083, "Se": 0.088}, "rms_displacement_along_one_axis_at_0_K_Å": {"K": 0.061, "Cr": 0.043, "Se": 0.041}, "rms_displacement_by_axis_at_298_K_Å": {"K": {"c": 0.119, "perpendicular to c": 0.127}, "Cr": {"c": 0.09, "perpendicular to c": 0.079}, "Se": {"c": 0.09, "perpendicular to c": 0.087}}}, "structure": {"cell": {"a": 3.835, "c": 22.163}, "sites": [["K", "3a", 0, 0, 0], ["Cr", "3b", 0, 0, 0.5], ["Se", "6c", 0, 0, 0.2269]], "relaxed_in": "r²SCAN", "starting_structure": "a calculated one from the Alexandria database"}, "ground_state": {"method": "r²SCAN", "program": "dft", "energy_above_hull_meV_per_atom": 0, "magnetic_order": "ferromagnetic", "kind_of_order_is_decided_in_this_method": false}, "notes_on_the_results": {"notes": ["The zone's boundary is listed only where a wave doubles the cell. The softest mode there has 73% of its kinetic energy on Se and 27% on Cr, and moves the atoms mostly perpendicular to c.", "The spectrum has no gap wider than 6 cm⁻¹.", "The forces are those of its calculated ferromagnetic order at 0 K.", "The remaining notes are on the crystal's structure and ground state.", "The magnetic order is undecided, since the lowest states are too close to rank with confidence.", "The gap depends on the order: in r²SCAN and on the same k-points, another state, with opposed spins and no net moment, has a gap that is 0.13 eV wider.", "Without a U, the gap in r²SCAN of a compound with moments on an open d shell can be several times too narrow."]}, "run_times": {"this_property": ["r²SCAN single point, 7 runs (4 atoms, 256 k-points, spin-polarised): 16 to 70 s each on 4 vCPUs (Intel Xeon), summing to 5.9 min.", "r²SCAN single point, 27 runs (spin-polarised): from 21 s (8 atoms, 128 k-points) to 1.8 min (16 atoms, 64 k-points) on 16 vCPUs (Intel Xeon), summing to 18 min.", "PBEsol+U single point, 2 runs (4 atoms, spin-polarised): 5 s (100 k-points) and 9 s (400 k-points) on 4 vCPUs (Intel Xeon).", "PBEsol+U relaxation (4 atoms, 242 k-points, spin-polarised, 5 steps): 12 s on 4 vCPUs (Intel Xeon).", "PBEsol+U single point with band energies, 5 runs (4 atoms, 400 k-points, spin-polarised): from 8 s (bands at 11 k-points) to 16 s (bands at 155 k-points) on 4 vCPUs (Intel Xeon), summing to 56 s.", "PBEsol+U DFPT permittivity and Born charges with their ground state (4 atoms, 256 k-points, further k-points of its own for the field's response, spin-polarised): 41 s on 4 vCPUs (Intel Xeon).", "phonopy, phonon spectrum and thermal properties from given force constants (4 atoms): 2 s on 4 vCPUs (AMD EPYC).", "phonopy, phonon density of states from given force constants (4 atoms): 2 s on 4 vCPUs (AMD EPYC).", "phonopy, phonon dispersion from given force constants (4 atoms): 2 s on 4 vCPUs (AMD EPYC).", "Together these used 5.4 vCPU-hours."]}}